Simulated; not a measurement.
{"formula": "CuMgP2O7", "space_group": "C2", "property": "band gap and magnetic moments under pressure", "method": {"name": "r²SCAN, from cells of slightly less and more volume with the shape and atoms relaxed, at 0 K", "program": "dft", "known_error": "In our tests of r²SCAN on nine mostly stiff crystals without moments, the gap's dE/d ln V was on average 1.0 eV from the measured one and its dE/dP 7 meV per GPa, though a soft crystal's error per GPa can be many times that, and those tests say nothing of a magnet's slopes."}, "notes": ["The remaining notes are on the crystal's structure and ground state.", "r²SCAN can choose the wrong magnetic order, or give one to a crystal that really has none."], "caution": "Some of these results are doubtful; see the notes after them.", "structure": {"cell": {"a": 6.599, "b": 8.191, "c": 4.541, "beta": 106.4}, "sites": [["Cu", "2a", 0, 0, 0], ["Mg", "2a", 0, 0.3759, 0], ["P", "4c", 0.2085, 0.6982, 0.408], ["O", "2b", 0, 0.7394, 0.5], ["O", "4c", 0.1199, 0.1884, 0.2835], ["O", "4c", 0.1928, 0.5407, 0.2369], ["O", "4c", 0.2302, 0.8468, 0.212]], "relaxed_in": "r²SCAN", "starting_structure": "a calculated one from the Open Quantum Materials Database"}, "values": {"gap_slope_with_pressure_meV_per_GPa": -7.1, "gap_slope_with_log_volume_eV": 0.81, "least_direct_gap_slope_with_log_volume_eV": 0.81, "log_moment_slope_with_log_volume": 0.02, "hydrostatic_bulk_modulus_GPa": 114}, "ground_state": {"method": "r²SCAN", "program": "dft", "energy_above_hull_meV_per_atom": 22, "band_gap_eV": 1.43, "magnetic_order": "antiferromagnetic"}, "notes_on_the_results": {"notes": ["With 2% less and more volume (steps of 0.02 in ln V), and the shape and atoms relaxed, in the same magnetic order, the pressure changes by +2.45 and −2.11 GPa, which is a bulk modulus of 114 GPa. Each 1% of volume changes a by 0.50%, b by 0.26% and c by 0.35%, and the angles too.", "The r²SCAN gap changes by −17 meV when squeezed and by +15 meV when stretched, so dE/d ln V is 0.81 eV and dE/dP is −7.1 meV per GPa.", "The gap stays direct, so the least direct gap has nearly the same slope.", "The integral of the spin density's size, which is 0.09 μB per atom, changes by −0.03% when squeezed and by +0.03% when stretched, so d ln m/d ln V is 0.02.", "A slope of under 1 eV in the volume is within the method's error, so even its sign is unsure.", "The remaining notes are on the crystal's structure and ground state.", "The crystal lies 22 meV per atom above another structure of this formula, one from the Materials Project in space group P-1.", "Without a U, the gap in r²SCAN of a compound with moments on an open d shell can be several times too narrow."]}, "run_times": {"this_property": ["r²SCAN relaxation in a fixed cell, 7 runs (22 atoms, 180 k-points, spin-polarised): from 25 s (5 steps) to 73 s (6 steps) on 16 vCPUs, summing to 5.1 min.", "r²SCAN single point with band energies, 3 runs (22 atoms, 180 k-points, bands at 54 k-points, spin-polarised): 31 to 72 s each on 16 vCPUs (Intel Xeon), summing to 2.4 min.", "Together these used 2.0 vCPU-hours."]}}